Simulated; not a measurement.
{"formula": "Pb3(SeO3)2I2", "space_group": "C2/c", "property": "infrared spectrum", "method": {"name": "r²SCAN, from the harmonic vibrations at Γ and the Born charges", "program": "dft", "known_error": "In our tests of r²SCAN on 200 measured infrared and Raman lines of 41 crystals, half of the frequencies were within 1.6% and nine in ten within 7%, soft ones worst, but no intensity was compared with a measurement."}, "notes": ["By symmetry, the optical modes are 19Ag + 20Bg, seen in Raman spectra alone; and 18Au + 18Bu, seen in infrared spectra alone.", "Only a few kinds of bond are examined in naming a mode's motion, so it may also stretch others.", "The lines are at their harmonic, transverse frequencies. Stability away from Γ wasn't calculated. Intensities are areas, averaged over directions and for a mole of the formula as it's written. A relative one has the largest as 100, and is null where symmetry forbids the line. Brackets give the direction of the field that is absorbed. Only the main shares of the kinetic energy are given.", "The values leave out spin–orbit coupling.", "The remaining notes are on the crystal's structure and ground state.", "The gap in r²SCAN is typically 20 to 30% too narrow, by our tests.", "With spin–orbit coupling a gap in r²SCAN is usually too narrow, so it needn't be nearer the real one than the gap without."], "caution": "Some of these results are doubtful; see the notes after them.", "values": {"infrared_active_lines": 36, "strongest_line_cm-1": 604, "its_intensity_km_per_mol": 1311, "total_intensity_km_per_mol": 7315, "highest_polar_longitudinal_frequency_cm-1": 825, "lines": [{"frequency_cm-1": 18, "symmetry": "Bg", "relative_intensity": null, "raman_active": true, "kinetic_energy": "Pb 66%, Se 16%"}, {"frequency_cm-1": 23, "symmetry": "Ag", "relative_intensity": null, "raman_active": true, "kinetic_energy": "Pb 69%"}, {"frequency_cm-1": 34, "symmetry": "Bg", "relative_intensity": null, "raman_active": true, "kinetic_energy": "Pb 66%, Se 16%"}, {"frequency_cm-1": 40, "symmetry": "Au (∥ b)", "relative_intensity": 2, "raman_active": false, "kinetic_energy": "I 69%, Pb 29%"}, {"frequency_cm-1": 41, "symmetry": "Bu (⊥ b)", "relative_intensity": 4, "raman_active": false, "kinetic_energy": "I 67%, Pb 24%"}, {"frequency_cm-1": 44, "symmetry": "Ag", "relative_intensity": null, "raman_active": true, "kinetic_energy": "Pb 92%"}, {"frequency_cm-1": 47, "symmetry": "Bg", "relative_intensity": null, "raman_active": true, "kinetic_energy": "Pb 86%"}, {"frequency_cm-1": 50, "symmetry": "Bg", "relative_intensity": null, "raman_active": true, "kinetic_energy": "I 54%, Pb 38%"}, {"frequency_cm-1": 50, "symmetry": "Bu (⊥ b)", "relative_intensity": 1, "raman_active": false, "kinetic_energy": "Pb 83%"}, {"frequency_cm-1": 51, "symmetry": "Ag", "relative_intensity": null, "raman_active": true, "kinetic_energy": "I 65%, Pb 28%"}, {"frequency_cm-1": 52, "symmetry": "Au (∥ b)", "relative_intensity": 3, "raman_active": false, "kinetic_energy": "Pb 80%, I 16%"}, {"frequency_cm-1": 52, "symmetry": "Bu (⊥ b)", "relative_intensity": 4, "raman_active": false, "kinetic_energy": "Pb 60%, I 34%"}, {"frequency_cm-1": 58, "symmetry": "Bg", "relative_intensity": null, "raman_active": true, "kinetic_energy": "I 55%, Pb 42%"}, {"frequency_cm-1": 59, "symmetry": "Bu (⊥ b)", "relative_intensity": 17, "raman_active": false, "kinetic_energy": "I 67%, Pb 25%"}, {"frequency_cm-1": 60, "symmetry": "Au (∥ b)", "relative_intensity": 1, "raman_active": false, "kinetic_energy": "Pb 80%"}, {"frequency_cm-1": 60, "symmetry": "Ag", "relative_intensity": null, "raman_active": true, "kinetic_energy": "Pb 87%"}, {"frequency_cm-1": 62, "symmetry": "Au (∥ b)", "relative_intensity": 7, "raman_active": false, "kinetic_energy": "Pb 47%, I 43%"}, {"frequency_cm-1": 63, "symmetry": "Bg", "relative_intensity": null, "raman_active": true, "kinetic_energy": "Pb 38%, I 36%, Se 17%"}, {"frequency_cm-1": 68, "symmetry": "Ag", "relative_intensity": null, "raman_active": true, "kinetic_energy": "Pb 46%, I 45%"}, {"frequency_cm-1": 69, "symmetry": "Au (∥ b)", "relative_intensity": 15, "raman_active": false, "kinetic_energy": "Pb 47%, I 43%"}, {"frequency_cm-1": 70, "symmetry": "Bu (⊥ b)", "relative_intensity": 3, "raman_active": false, "kinetic_energy": "Pb 47%, Se 22%, I 20%"}, {"frequency_cm-1": 73, "symmetry": "Bg", "relative_intensity": null, "raman_active": true, "kinetic_energy": "I 64%, Pb 16%"}, {"frequency_cm-1": 75, "symmetry": "Bu (⊥ b)", "relative_intensity": 2, "raman_active": false, "kinetic_energy": "Pb 46%, I 44%"}, {"frequency_cm-1": 75, "symmetry": "Ag", "relative_intensity": null, "raman_active": true, "kinetic_energy": "I 77%"}, {"frequency_cm-1": 78, "symmetry": "Bg", "relative_intensity": null, "raman_active": true, "kinetic_energy": "Pb 65%, I 25%"}, {"frequency_cm-1": 81, "symmetry": "Ag", "relative_intensity": null, "raman_active": true, "kinetic_energy": "I 62%, Pb 31%"}, {"frequency_cm-1": 86, "symmetry": "Bg", "relative_intensity": null, "raman_active": true, "kinetic_energy": "I 30%, Pb 28%, Se 26%"}, {"frequency_cm-1": 88, "symmetry": "Bu (⊥ b)", "relative_intensity": 12, "raman_active": false, "kinetic_energy": "Pb 58%, Se 25%"}, {"frequency_cm-1": 89, "symmetry": "Ag", "relative_intensity": null, "raman_active": true, "kinetic_energy": "Se 54%, O 24%", "motion": "shifts SeO₃ groups"}, {"frequency_cm-1": 89, "symmetry": "Au (∥ b)", "relative_intensity": 6, "raman_active": false, "kinetic_energy": "I 51%, Se 21%, Pb 19%"}, {"frequency_cm-1": 91, "symmetry": "Au (∥ b)", "relative_intensity": 2, "raman_active": false, "kinetic_energy": "Se 40%, I 27%, O 19%"}, {"frequency_cm-1": 111, "symmetry": "Bu (⊥ b)", "relative_intensity": 6, "raman_active": false, "kinetic_energy": "Se 50%, O 29%", "motion": "shifts SeO₃ groups"}, {"frequency_cm-1": 111, "symmetry": "Bg", "relative_intensity": null, "raman_active": true, "kinetic_energy": "Se 51%, O 28%, Pb 15%", "motion": "shifts SeO₃ groups"}, {"frequency_cm-1": 122, "symmetry": "Ag", "relative_intensity": null, "raman_active": true, "kinetic_energy": "Se 54%, O 31%", "motion": "shifts SeO₃ groups"}, {"frequency_cm-1": 122, "symmetry": "Au (∥ b)", "relative_intensity": 4, "raman_active": false, "kinetic_energy": "Se 53%, O 30%", "motion": "shifts SeO₃ groups"}, {"frequency_cm-1": 134, "symmetry": "Bu (⊥ b)", "relative_intensity": 11, "raman_active": false, "kinetic_energy": "O 64%, Pb 21%"}, {"frequency_cm-1": 135, "symmetry": "Au (∥ b)", "relative_intensity": 2, "raman_active": false, "kinetic_energy": "Se 44%, O 38%", "motion": "shifts SeO₃ groups"}, {"frequency_cm-1": 135, "symmetry": "Ag", "relative_intensity": null, "raman_active": true, "kinetic_energy": "Se 45%, O 37%", "motion": "shifts SeO₃ groups"}, {"frequency_cm-1": 142, "symmetry": "Bg", "relative_intensity": null, "raman_active": true, "kinetic_energy": "O 73%, Pb 17%", "motion": "turns SeO₃ groups"}, {"frequency_cm-1": 149, "symmetry": "Ag", "relative_intensity": null, "raman_active": true, "kinetic_energy": "O 84%", "motion": "turns SeO₃ groups"}, {"frequency_cm-1": 150, "symmetry": "Au (∥ b)", "relative_intensity": 0, "raman_active": false, "kinetic_energy": "O 84%", "motion": "turns SeO₃ groups"}, {"frequency_cm-1": 161, "symmetry": "Bu (⊥ b)", "relative_intensity": 1, "raman_active": false, "kinetic_energy": "O 88%", "motion": "turns SeO₃ groups"}, {"frequency_cm-1": 162, "symmetry": "Bg", "relative_intensity": null, "raman_active": true, "kinetic_energy": "O 93%", "motion": "turns SeO₃ groups"}, {"frequency_cm-1": 174, "symmetry": "Bu (⊥ b)", "relative_intensity": 8, "raman_active": false, "kinetic_energy": "O 56%, Se 32%"}, {"frequency_cm-1": 178, "symmetry": "Ag", "relative_intensity": null, "raman_active": true, "kinetic_energy": "O 90%", "motion": "turns SeO₃ groups"}, {"frequency_cm-1": 179, "symmetry": "Au (∥ b)", "relative_intensity": 11, "raman_active": false, "kinetic_energy": "O 90%", "motion": "turns SeO₃ groups"}, {"frequency_cm-1": 183, "symmetry": "Bg", "relative_intensity": null, "raman_active": true, "kinetic_energy": "Se 44%, O 35%, Pb 20%"}, {"frequency_cm-1": 206, "symmetry": "Ag", "relative_intensity": null, "raman_active": true, "kinetic_energy": "O 96%", "motion": "turns SeO₃ groups"}, {"frequency_cm-1": 207, "symmetry": "Au (∥ b)", "relative_intensity": 5, "raman_active": false, "kinetic_energy": "O 96%", "motion": "turns SeO₃ groups"}, {"frequency_cm-1": 216, "symmetry": "Bu (⊥ b)", "relative_intensity": 5, "raman_active": false, "kinetic_energy": "O 96%", "motion": "turns SeO₃ groups"}, {"frequency_cm-1": 216, "symmetry": "Bg", "relative_intensity": null, "raman_active": true, "kinetic_energy": "O 96%", "motion": "turns SeO₃ groups"}, {"frequency_cm-1": 324, "symmetry": "Bu (⊥ b)", "relative_intensity": 9, "raman_active": false, "kinetic_energy": "O 88%", "motion": "bends SeO₃ groups"}, {"frequency_cm-1": 325, "symmetry": "Bg", "relative_intensity": null, "raman_active": true, "kinetic_energy": "O 88%", "motion": "bends SeO₃ groups"}, {"frequency_cm-1": 335, "symmetry": "Ag", "relative_intensity": null, "raman_active": true, "kinetic_energy": "O 91%", "motion": "bends SeO₃ groups"}, {"frequency_cm-1": 335, "symmetry": "Au (∥ b)", "relative_intensity": 6, "raman_active": false, "kinetic_energy": "O 91%", "motion": "bends SeO₃ groups"}, {"frequency_cm-1": 368, "symmetry": "Bu (⊥ b)", "relative_intensity": 21, "raman_active": false, "kinetic_energy": "O 89%", "motion": "bends SeO₃ groups"}, {"frequency_cm-1": 368, "symmetry": "Bg", "relative_intensity": null, "raman_active": true, "kinetic_energy": "O 89%", "motion": "bends SeO₃ groups"}, {"frequency_cm-1": 388, "symmetry": "Ag", "relative_intensity": null, "raman_active": true, "kinetic_energy": "O 89%", "motion": "bends SeO₃ groups"}, {"frequency_cm-1": 391, "symmetry": "Au (∥ b)", "relative_intensity": 5, "raman_active": false, "kinetic_energy": "O 89%", "motion": "bends SeO₃ groups"}, {"frequency_cm-1": 436, "symmetry": "Bu (⊥ b)", "relative_intensity": 57, "raman_active": false, "kinetic_energy": "O 79%, Se 21%", "motion": "bends SeO₃ groups"}, {"frequency_cm-1": 439, "symmetry": "Au (∥ b)", "relative_intensity": 8, "raman_active": false, "kinetic_energy": "O 80%, Se 20%", "motion": "bends SeO₃ groups"}, {"frequency_cm-1": 440, "symmetry": "Ag", "relative_intensity": null, "raman_active": true, "kinetic_energy": "O 80%, Se 20%", "motion": "bends SeO₃ groups"}, {"frequency_cm-1": 460, "symmetry": "Bg", "relative_intensity": null, "raman_active": true, "kinetic_energy": "O 83%, Se 16%", "motion": "bends SeO₃ groups"}, {"frequency_cm-1": 604, "symmetry": "Au (∥ b)", "relative_intensity": 100, "raman_active": false, "kinetic_energy": "O 81%, Se 19%", "motion": "stretches Se–O antisymmetrically"}, {"frequency_cm-1": 605, "symmetry": "Ag", "relative_intensity": null, "raman_active": true, "kinetic_energy": "O 81%, Se 19%", "motion": "stretches Se–O antisymmetrically"}, {"frequency_cm-1": 611, "symmetry": "Bu (⊥ b)", "relative_intensity": 34, "raman_active": false, "kinetic_energy": "O 81%, Se 18%", "motion": "stretches Se–O antisymmetrically"}, {"frequency_cm-1": 612, "symmetry": "Bg", "relative_intensity": null, "raman_active": true, "kinetic_energy": "O 81%, Se 19%", "motion": "stretches Se–O antisymmetrically"}, {"frequency_cm-1": 678, "symmetry": "Bu (⊥ b)", "relative_intensity": 95, "raman_active": false, "kinetic_energy": "O 80%, Se 20%", "motion": "stretches Se–O antisymmetrically"}, {"frequency_cm-1": 687, "symmetry": "Au (∥ b)", "relative_intensity": 24, "raman_active": false, "kinetic_energy": "O 81%, Se 19%", "motion": "stretches Se–O antisymmetrically"}, {"frequency_cm-1": 689, "symmetry": "Ag", "relative_intensity": null, "raman_active": true, "kinetic_energy": "O 81%, Se 19%", "motion": "stretches Se–O antisymmetrically"}, {"frequency_cm-1": 690, "symmetry": "Bg", "relative_intensity": null, "raman_active": true, "kinetic_energy": "O 80%, Se 20%", "motion": "stretches Se–O antisymmetrically"}, {"frequency_cm-1": 796, "symmetry": "Ag", "relative_intensity": null, "raman_active": true, "kinetic_energy": "O 88%", "motion": "stretches Se–O"}, {"frequency_cm-1": 799, "symmetry": "Au (∥ b)", "relative_intensity": 2, "raman_active": false, "kinetic_energy": "O 88%", "motion": "stretches Se–O"}, {"frequency_cm-1": 799, "symmetry": "Bg", "relative_intensity": null, "raman_active": true, "kinetic_energy": "O 89%", "motion": "stretches Se–O"}, {"frequency_cm-1": 801, "symmetry": "Bu (⊥ b)", "relative_intensity": 60, "raman_active": false, "kinetic_energy": "O 89%", "motion": "stretches Se–O"}]}, "structure": {"cell": {"a": 13.522, "b": 5.794, "c": 14.618, "beta": 93.76}, "sites": [["Pb", "4e", 0, 0.0772, 0.25], ["Pb", "8f", 0.2056, 0.4758, 0.8455], ["Se", "8f", 0.1018, 0.491, 0.6313], ["I", "8f", 0.1403, 0.0109, 0.946], ["O", "8f", 0.0171, 0.4515, 0.3501], ["O", "8f", 0.1368, 0.2683, 0.7043], ["O", "8f", 0.1555, 0.2853, 0.1978]], "relaxed_in": "r²SCAN", "starting_structure": "a calculated one from the Materials Project"}, "ground_state": {"method": "r²SCAN", "program": "dft", "energy_above_hull_meV_per_atom": 0, "magnetic_order": "none"}, "notes_on_the_results": {"notes": ["The second strongest line, at 678 cm⁻¹, is 95% as strong as the strongest, so a small error could make them change places.", "The Born charges, as means over directions and each element's atoms, are 3.57 for Pb, 2.80 for Se, −1.69 for I and −2.16 for O. A line's dipole needn't follow from the mean Born charges, since their principal values run from 2.89 to 4.17 for Pb, from 1.91 to 3.82 for Se, from −2.30 to −0.94 for I and from −3.61 to −0.74 for O.", "The lowest vibration at Γ, at 18 cm⁻¹, is too near zero to tell whether the crystal would distort.", "The remaining notes are on the crystal's structure and ground state.", "The ground state's band edges weren't searched for again with spin–orbit coupling, so its gap with that may be too wide."]}, "run_times": {"this_property": ["r²SCAN DFPT Γ-point phonons, permittivity and Born charges with their ground state (26 atoms, 16 k-points, further k-points of its own for the field's response): 1.7 min on 16 vCPUs (AMD EPYC)."]}}